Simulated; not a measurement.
{"material": "AlN with Sr on 25% of the cation sites and Hf on 25% of the cation sites, stress-free", "wanted": "its permittivity, stiffness and piezoelectric constants", "series": ["AlN with 12 X on cation sites and 12 Hf on cation sites, in a cell of 48 formula units, stress-free: the element X changes", "AlN with 12 Sr on cation sites and 12 X on cation sites, in a cell of 48 formula units, stress-free: the element X changes", "AlN with n Sr on cation sites and n Hf on cation sites, in a cell of 48 formula units, stress-free: the number n changes"], "method": "Plane-wave PAW DFT in our DFT code, at 0 K, in a neutral periodic cell of 48 formula units, Al24Sr12Hf12N48, with a smooth cutoff centred at 570 eV (510 in HSE06). Structures were searched with the learned potential PET-MAD, and relaxed on the forces of r²SCAN+rVV10. The cations are in one fixed quasi-random arrangement. The cell's a and c are relaxed, and it keeps its hexagonal shape. Values in r²SCAN, PBEsol, LDA and HSE06 are each relaxed again in that functional, on its own lattice. Gaps are between the last filled and the first empty level on four k-points that include Γ, after a search for lower electronic states. Optical permittivities and Born charges are by perturbation theory, on k-points that our DFT code refines. The ions' harmonic response, the stiffness and the Berry phases are by finite differences on the k-point (¼, ¼, ¼), and in HSE06 on those four points.", "definitions": "Permittivities are relative and at fixed strain, stiffnesses are at fixed field, and piezoelectric constants are the proper ones. All are those of one domain, with no part from moving walls, hopping defects or a change of phase. Axis 3 is c, from a cation to the anion that it bonds along c, and the tensors are averaged about it. d33f = e33/C33 and e31f = e31 − e33·C13/C33 are a clamped film's, kt² = e33²/(e33² + ε₀·ε33·C33), and the sound speed is the longitudinal one at open circuit. The effective polar frequency is that at which one vibration with all the Born charges' strength would give the ions' part of the permittivity. The shifts are means along axis 3, for a field or a strain along it, and linearity is tested only there. Coordinations are Hoppe's effective ones.", "known_errors": ["Mean errors of r²SCAN+rVV10 against measurements at room temperature, with marks that were set beforehand: undoped wurtzites' stiffness, 5% on 15 values (mark 10%); undoped wurtzites' piezoelectric constants, 17% on 6 values (mark 20%); undoped wurtzites' static permittivity, 8% on 5 values (mark 15%); AlScN's stiffness, 5% on 14 values (mark 10%) and 8% on 6 changes with doping (mark 50%); AlScN's piezoelectric constants e, 10% on 11 values (mark 20%) and 22% on 2 changes with doping (mark 50%); AlScN's piezoelectric constants d, 13% on 7 values (mark 30%); d33 in wurtzite alloys other than AlScN, 57% on 4 values (mark 30%), which misses; their gain in d33, 37% on 6 changes with doping (mark 50%); AlN alloys' coupling, 36% on 7 values (mark 30%) and 65% on 2 changes with doping (mark 50%), which misses; AlN alloys' sound speed, 6% on 5 values (mark 7%) and 20% on 3 changes with doping (mark 50%); AlN alloys' static permittivity, 19% on 8 values (mark 20%); wurtzites' optical permittivity, 12% on 11 values (mark 10%) and 37% on 5 changes with doping (mark 50%), which misses.", "For AlN and its alloys alone, the sizes were off by these amounts: static permittivity −35 to +15% (9 values); constants e −13 to +24% (14 values); constants d −22 to +28% (9 values); coupling −4 to +94% (7 values); stiffness −16 to +14% (19 values); optical permittivity −6 to −3% (3 values).", "Most alloys' measured values are films' or resonators', and laboratories differ by up to about half, so that error may not all be the method's. Strained films, GaN's piezoelectric constants and hosts other than AlN, GaN and ZnO weren't checked against measurements.", "Against denser k-meshes, in three alloys, the semilocal permittivities, stiffnesses and e33 moved by 0.2% at most, and the shears' e by under 2%.", "In 8 polar cells VASP, along our DFT code's patterns of shifts, differed on average by 12.6% in the ions' part of ε33, 1.2% in e33 and 0.3% in C33.", "In 12 nitride alloys, the standard deviation between two or three quasi-random arrangements was 0 to 8% in e33, 1 to 12% in d33f and 0 to 5% in ε33."], "phases": {"wurtzite": {"static_permittivity_33": {"r²SCAN+rVV10": 14.8, "r²SCAN": 14.92, "PBEsol": 16.01, "LDA": 15.63, "HSE06": 14.99}, "static_permittivity_11": {"r²SCAN+rVV10": 11.96, "r²SCAN": 12.01, "PBEsol": 12.93, "LDA": 12.63, "HSE06": 11.82}, "optical_permittivity_33": {"r²SCAN+rVV10": 5.54, "r²SCAN": 5.48, "PBEsol": 6.14, "LDA": 6.12, "HSE06": 5.2}, "optical_permittivity_11": {"r²SCAN+rVV10": 5.43, "r²SCAN": 5.38, "PBEsol": 6.0, "LDA": 6.0, "HSE06": 5.09}, "e33_C_per_m2": {"r²SCAN+rVV10": 1.71, "r²SCAN": 1.65, "PBEsol": 1.72, "LDA": 1.82, "HSE06": 1.66}, "e31_C_per_m2": {"r²SCAN+rVV10": -0.43, "r²SCAN": -0.4, "PBEsol": -0.41, "LDA": -0.46, "HSE06": -0.41}, "e15_C_per_m2": {"r²SCAN+rVV10": -0.33, "r²SCAN": -0.3, "PBEsol": -0.32, "LDA": -0.36, "HSE06": -0.29}, "d33_pm_per_V": {"r²SCAN+rVV10": 20.7, "r²SCAN": 18.7, "PBEsol": 27.1, "LDA": 30.3, "HSE06": 20.0}, "d31_pm_per_V": {"r²SCAN+rVV10": -7.7, "r²SCAN": -7.0, "PBEsol": -10.4, "LDA": -11.5, "HSE06": -7.5}, "d15_pm_per_V": {"r²SCAN+rVV10": -5.0, "r²SCAN": -4.6, "PBEsol": -5.3, "LDA": -5.7, "HSE06": -4.4}, "d33f_pm_per_V": {"r²SCAN+rVV10": 10.87, "r²SCAN": 10.21, "PBEsol": 12.13, "LDA": 12.82, "HSE06": 10.5}, "e31f_C_per_m2": {"r²SCAN+rVV10": -1.52, "r²SCAN": -1.41, "PBEsol": -1.65, "LDA": -1.85, "HSE06": -1.46}, "thickness_coupling_kt2_percent": {"r²SCAN+rVV10": 12.5, "r²SCAN": 11.3, "PBEsol": 12.9, "LDA": 14.5, "HSE06": 11.6}, "C33_GPa": {"r²SCAN+rVV10": 158, "r²SCAN": 162, "PBEsol": 142, "LDA": 142, "HSE06": 158}, "C11_GPa": {"r²SCAN+rVV10": 211, "r²SCAN": 209, "PBEsol": 197, "LDA": 209, "HSE06": 209}, "C12_GPa": {"r²SCAN+rVV10": 115, "r²SCAN": 112, "PBEsol": 108, "LDA": 116, "HSE06": 111}, "C13_GPa": {"r²SCAN+rVV10": 101, "r²SCAN": 99, "PBEsol": 102, "LDA": 108, "HSE06": 100}, "C44_GPa": {"r²SCAN+rVV10": 66, "r²SCAN": 66, "PBEsol": 61, "LDA": 64, "HSE06": 67}, "sound_speed_along_c_km_per_s": {"r²SCAN+rVV10": 5.59, "r²SCAN": 5.66, "PBEsol": 5.32, "LDA": 5.3, "HSE06": 5.6}, "gap_eV": {"r²SCAN+rVV10": 1.77, "r²SCAN": 1.81, "PBEsol": 1.44, "LDA": 1.4, "HSE06": 2.52}, "lattice_constants_A": {"r²SCAN+rVV10": [3.451, 5.259], "r²SCAN": [3.457, 5.283], "PBEsol": [3.451, 5.255], "LDA": [3.423, 5.198], "HSE06": [3.457, 5.27]}, "what_explains_them_in_r²SCAN+rVV10": {"c_over_a": 1.524, "mean_u": 0.3964, "least_and_most_buckling_of_a_column_A": [0.03, 0.88], "volume_per_cation_site_A3": 27.13, "density_g_per_cm3": 5.756, "by_element": {"Al": {"coordination": 3.8, "bond_A": 1.915, "bader_charge_e": 2.48, "born_charge_11_33_e": [2.68, 2.81], "shift_against_N_pm_per_MV_per_cm": 0.4, "shift_against_N_pm_per_percent_of_strain": 1.04}, "Sr": {"coordination": 4.3, "bond_A": 2.494, "bader_charge_e": 1.43, "born_charge_11_33_e": [2.33, 2.37], "shift_against_N_pm_per_MV_per_cm": 0.69, "shift_against_N_pm_per_percent_of_strain": 2.03}, "Hf": {"coordination": 3.8, "bond_A": 2.058, "bader_charge_e": 2.27, "born_charge_11_33_e": [3.55, 3.65], "shift_against_N_pm_per_MV_per_cm": 0.44, "shift_against_N_pm_per_percent_of_strain": 0.91}, "N": {"coordination": 3.0, "bond_A": 1.961, "bader_charge_e": -2.16, "born_charge_11_33_e": [-2.81, -2.91]}}, "largest_shear_stress_that_the_held_shape_leaves_GPa": 2.8, "effective_polar_frequency_11_33_per_cm": [461, 400], "ions'_part_of_the_permittivity_33": {"linear": 9.26, "between fields of ±1 MV/cm": 9.27}, "with_the_ions_clamped": {"e33_C_per_m2": -0.49, "C33_GPa": 321}, "ions'_part_of_e33_C_per_m2": {"linear": 2.21, "between strains of ±0.5%": 2.22}}}}, "changes": {"from": "AlN, stress-free", "the wurtzite phase's static permittivity along c": {"r²SCAN+rVV10": 5.65, "r²SCAN": 5.75, "PBEsol": 6.22, "LDA": 6.1, "HSE06": 5.84, "methods_agree_on_the_sign": "yes"}, "the wurtzite phase's e33, in C/m²": {"r²SCAN+rVV10": 0.2, "r²SCAN": 0.19, "PBEsol": 0.13, "LDA": 0.18, "HSE06": 0.13, "methods_agree_on_the_sign": "yes"}, "the wurtzite phase's d33 with its plane clamped, in pm/V": {"r²SCAN+rVV10": 6.95, "r²SCAN": 6.4, "PBEsol": 7.65, "LDA": 8.39, "HSE06": 6.48, "methods_agree_on_the_sign": "yes"}, "the wurtzite phase's thickness coupling kt², in %": {"r²SCAN+rVV10": 5.7, "r²SCAN": 4.9, "PBEsol": 5.3, "LDA": 6.6, "HSE06": 4.5, "methods_agree_on_the_sign": "yes"}, "the wurtzite phase's C33, in GPa": {"r²SCAN+rVV10": -226, "r²SCAN": -222, "PBEsol": -212, "LDA": -229, "HSE06": -223, "methods_agree_on_the_sign": "yes"}}, "r²SCAN+rVV10_structure_of_the_wurtzite_phase": {"cell_A": [[10.354, 0.0, 0.0], [0.0, 11.956, 0.0], [0.0, 0.0, 10.518]], "fractional_positions": {"Al": "0.0075 0.9977 0.9962; 0.1617 0.2363 0.9957; 0.0026 0.0209 0.4995; 0.1379 0.2651 0.5109; 0.9803 0.1796 0.7480; 0.1355 0.4077 0.7456; 0.9805 0.6496 0.2669; 0.9802 0.4954 0.5154; 0.9939 0.6533 0.7392; 0.3403 0.1846 0.2643; 0.5008 0.4265 0.2702; 0.4787 0.2749 0.4858; 0.5358 0.9199 0.2762; 0.5348 0.9072 0.7554; 0.8127 0.2561 0.9718; 0.6913 0.9948 0.4990; 0.8401 0.2445 0.5096; 0.6661 0.1664 0.7241; 0.8266 0.4144 0.7423; 0.6689 0.4943 0.0015; 0.8421 0.9010 0.2730; 0.6763 0.4931 0.5112; 0.8373 0.7360 0.5107; 0.6859 0.6538 0.7495", "Sr": "0.9652 0.1562 0.2214; 0.1591 0.3903 0.2442; 0.1815 0.9618 0.2372; 0.1480 0.9196 0.7491; 0.3722 0.0095 0.9851; 0.3652 0.0189 0.5061; 0.3260 0.1702 0.7307; 0.5126 0.3994 0.7479; 0.3174 0.4870 0.9859; 0.3231 0.6876 0.7584; 0.7234 0.0146 0.9997; 0.8421 0.7640 0.9903", "Hf": "0.9802 0.4947 0.9819; 0.1524 0.7536 0.0327; 0.1423 0.7539 0.4795; 0.5131 0.2612 0.0218; 0.5227 0.7439 0.0121; 0.3361 0.6692 0.2507; 0.3111 0.4929 0.5066; 0.5181 0.7458 0.5106; 0.6381 0.1449 0.2660; 0.8106 0.4051 0.2471; 0.6756 0.6630 0.2641; 0.8461 0.9192 0.7095", "N": "0.9550 0.9650 0.1608; 0.1894 0.1940 0.1677; 0.9970 0.1792 0.4491; 0.1329 0.4252 0.4691; 0.9771 0.0406 0.6681; 0.1195 0.2638 0.6884; 0.9869 0.1642 0.9431; 0.1184 0.3874 0.9429; 0.9577 0.5061 0.1808; 0.1437 0.7195 0.2304; 0.9739 0.6454 0.4460; 0.1431 0.9240 0.4658; 0.9827 0.4948 0.7026; 0.1232 0.7322 0.6624; 0.0338 0.6537 0.9204; 0.1639 0.9160 0.9914; 0.4288 0.0442 0.2497; 0.4906 0.2737 0.2329; 0.3085 0.2319 0.4402; 0.5122 0.4302 0.4568; 0.3729 0.9627 0.7352; 0.5263 0.2231 0.6372; 0.3401 0.2248 0.9479; 0.5244 0.4175 0.9801; 0.3527 0.5077 0.2395; 0.5166 0.7626 0.2175; 0.3326 0.6729 0.4595; 0.5513 0.9007 0.4524; 0.2943 0.4825 0.6979; 0.5486 0.7492 0.6963; 0.3332 0.6952 0.0159; 0.5600 0.8857 0.9333; 0.6915 0.9804 0.2337; 0.7671 0.2538 0.1540; 0.7075 0.1492 0.4407; 0.8260 0.4080 0.4465; 0.6738 0.0041 0.6856; 0.8240 0.2583 0.6912; 0.6581 0.1929 0.9041; 0.8130 0.4124 0.9301; 0.6563 0.4998 0.1985; 0.8385 0.7432 0.2298; 0.6810 0.6526 0.4558; 0.8474 0.9038 0.4649; 0.6968 0.5087 0.6828; 0.8387 0.7315 0.6943; 0.6604 0.6376 0.9354; 0.8977 0.9282 0.8858"}}, "run_times": ["one phase's search with PET-MAD, and its r²SCAN+rVV10 relaxations in our DFT code, 2 runs (96 atoms): 199 to 217 s each on 8 vCPUs (AMD EPYC, Intel Xeon).", "r²SCAN+rVV10 relaxations and responses to fields and strains, for 1 phase, in our DFT code (96 atoms): 1,490 s on 16 vCPUs (AMD EPYC).", "the phases relaxed again in r²SCAN, in our DFT code, with steps from PET-MAD (96 atoms): 68 s on 8 vCPUs (AMD EPYC).", "r²SCAN relaxations and responses to fields and strains, for 1 phase, in our DFT code (96 atoms): 1,789 s on 16 vCPUs (Intel Xeon).", "the phases relaxed again in PBEsol, in our DFT code, with steps from PET-MAD (96 atoms): 117 s on 8 vCPUs (Intel Xeon).", "PBEsol relaxations and responses to fields and strains, for 1 phase, in our DFT code (96 atoms): 1,523 s on 16 vCPUs (AMD EPYC).", "the phases relaxed again in LDA, in our DFT code, with steps from PET-MAD (96 atoms): 67 s on 8 vCPUs (Intel Xeon).", "LDA relaxations and responses to fields and strains, for 1 phase, in our DFT code (96 atoms): 545 s on 16 vCPUs (AMD EPYC).", "HSE06 relaxations and responses to fields and strains, for 1 phase, in our DFT code (96 atoms): 9,032 s on 16 vCPUs (AMD EPYC)."]}